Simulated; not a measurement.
{"formula": "Ca2YHfAs4", "space_group": "P2/m", "property": "relaxed structure and formation energy", "method": {"name": "r²SCAN", "program": "dft", "known_error": "On compounds other than oxides and halides in our tests, it missed measured formation enthalpies by 0.06 eV per atom and volumes by 1.6% on average. Its competing phases and elements may have used any of our builds. Put on one zero, their energies agreed within 0.13 meV per atom in nine of ten, but about one magnetic run in fifty ended in another state."}, "notes": ["A learned potential took the relaxation's first steps, and DFT finished it. No distortion of lower symmetry was looked for, except any that an order of spins or orbitals brings, so the crystal may be unstable against one.", "The values with spin–orbit coupling rest on a further run, with no atom moved. All the others leave it out.", "The hull is built from a list of measured and predicted phases of these elements, in the same method. Most of those were relaxed by a learned potential and then loosely by DFT, which in a few left the potential's cell as it was.", "In our tests the cohesive energies of 22 transition metals missed by 0.4 eV per atom on average, and a compound carries its elements' errors in proportion.", "The states at the Fermi level are averaged over about 0.1 eV.", "A label such as Ca1 counts that element's sites, in the structure's order.", "Through its 6 As, Ca1 shares edges with 6 Ca, 4 Y and 2 Hf, and corners with 6 Hf. Through its 6 As, Ca2 shares edges with 6 Ca, 2 Y and 4 Hf, and corners with 6 Y. Through its 6 As, Y shares edges with 6 Ca, 2 Y and 4 Hf, and corners with 6 Ca. Through its 6 As, Hf shares edges with 6 Ca, 4 Y and 2 Hf, and corners with 6 Ca.", "Our list of phases has no other structure of this formula, so none was compared."], "structure": {"cell": {"a": 7.027, "b": 4.031, "c": 7.214, "beta": 108.65}, "sites": [["Ca", "1a", 0, 0, 0], ["Ca", "1e", 0.5, 0.5, 0], ["Y", "1f", 0, 0.5, 0.5], ["Hf", "1g", 0.5, 0, 0.5], ["As", "2m", 0.2577, 0, 0.7321], ["As", "2n", 0.2703, 0.5, 0.2743]], "relaxed_in": "r²SCAN", "before_relaxation": {"source": "a calculated one from the Alexandria database", "space_group": "P2/m", "cell": {"a": 7.042, "b": 4.041, "c": 7.252, "beta": 108.64}, "sites": [["Ca", "1a", 0, 0, 0], ["Ca", "1e", 0.5, 0.5, 0], ["Y", "1f", 0, 0.5, 0.5], ["Hf", "1g", 0.5, 0, 0.5], ["As", "2m", 0.2578, 0, 0.7324], ["As", "2n", 0.2705, 0.5, 0.2742]]}}, "values": {"formation_energy_eV_per_atom": -1.397, "energy_above_hull_meV_per_atom": 58, "cohesive_energy_eV_per_atom": 4.66, "band_gap_eV": 0.0, "states_at_fermi_level_per_eV_per_atom": 0.32, "unenhanced_sommerfeld_coefficient_mJ_per_K2_per_mol_of_atoms": 0.74, "density_g_per_cm3": 5.55, "volume_Å3_per_atom": 24.2, "magnetic_order": "none", "formation_energy_with_spin_orbit_eV_per_atom": -1.399, "band_gap_with_spin_orbit_eV": 0.0, "states_at_fermi_level_with_spin_orbit_per_eV_per_atom": 0.32, "dimensions_of_bonding": 3, "is_polar": false, "nearest_neighbours_Å": {"Hf–As": 2.74, "Y–As": 2.86, "Ca–As": 2.93}, "neighbours": {"Ca1": "6 As (4 at 3.03 and 2 at 3.04 Å) [CaAs₆ octahedron, angles 83 to 97°]", "Ca2": "6 As at 2.93 Å [CaAs₆ octahedron, angles 83 to 97°]", "Y": "6 As (4 at 2.86 and 2 at 2.87 Å) [YAs₆ octahedron, angles 86 to 94°]", "Hf": "6 As (2 at 2.74 and 4 at 2.76 Å) [HfAs₆ octahedron, angles 86 to 94°]", "As1": "1 Hf at 2.74 Å, 2 Y at 2.86 Å and 3 Ca (2 at 2.93 and 1 at 3.04 Å)", "As2": "2 Hf at 2.76 Å, 1 Y at 2.87 Å and 3 Ca (1 at 2.93 and 2 at 3.03 Å)"}, "lowest_mixture_of_other_formulas": [{"formula": "CaHfAs2", "space_group": "R-3m", "share_of_atoms": 0.5, "formation_energy_eV_per_atom": -1.358, "structure_is_from": "Alexandria"}, {"formula": "CaAs", "space_group": "P-62m", "share_of_atoms": 0.25, "formation_energy_eV_per_atom": -1.288, "structure_is_from": "the Materials Project"}, {"formula": "YAs", "space_group": "Fm-3m", "share_of_atoms": 0.25, "formation_energy_eV_per_atom": -1.816, "structure_is_from": "the Materials Project"}], "energy_above_that_mixture_meV_per_atom": 58}, "notes_on_the_results": {"notes": ["The formation energy is relative to fcc Ca, hcp Y (ferromagnetic in r²SCAN, unlike the real metal; the moments lower that metal by about 40 meV per Y atom), hcp Hf and black As (not its usual form).", "No moments survive from a start with parallel spins."]}, "run_times": {"relaxation_and_ground_state": ["The learned potential PET-MAD, first guess at the structure, which DFT may not use (8 atoms): 15 s on 4 vCPUs (AMD EPYC).", "r²SCAN single point, 3 runs (8 atoms): from 11 s (168 k-points, light settings) to 25 s (168 k-points, spin-polarised, light settings) on 4 vCPUs (AMD EPYC), summing to 52 s.", "r²SCAN single point (8 atoms, 420 k-points): 8 s on 16 vCPUs (AMD EPYC).", "r²SCAN relaxation (8 atoms, 200 k-points, 4 steps): 14 s on 16 vCPUs (AMD EPYC).", "r²SCAN single point with band energies (8 atoms, 240 k-points, bands at 324 k-points): 14 s on 16 vCPUs (AMD EPYC).", "r²SCAN single point with density of states (8 atoms, 96 k-points, 768-point k-mesh for the density of states): 10 s on 16 vCPUs (AMD EPYC).", "r²SCAN+SOC single point with density of states (8 atoms, 96 k-points, 768-point k-mesh for the density of states): 34 s on 16 vCPUs (AMD EPYC).", "Together these used 26 vCPU-minutes."]}}